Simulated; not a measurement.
{"formula": "BiIrO4", "space_group": "C2/c", "property": "magnetic moments under pressure", "method": {"name": "r²SCAN, from cells of slightly less and more volume with the shape and atoms relaxed, at 0 K", "program": "dft", "known_error": "In our tests of r²SCAN on three strongly magnetic metals, the net moment's fall with pressure was within 12% of the measured one in two of them, but three times too small in YFe₂, and in 29 crystals whose d ln m/d ln V was 1 or more, another meta-GGA found no magnetic order in half, and typically differed by a factor of two in the rest."}, "notes": ["The values leave out spin–orbit coupling.", "The remaining notes are on the crystal's structure and ground state.", "Without a U, r²SCAN can turn an insulating oxide or halide with moments into a metal.", "The magnetic orders were compared without spin–orbit coupling, which is strong on Ir, and can change which is lowest.", "r²SCAN can give a metal moments that are too large, or that the real one lacks, and can choose the wrong order."], "structure": {"cell": {"a": 11.894, "b": 4.845, "c": 5.355, "beta": 106.62}, "sites": [["Bi", "4e", 0, 0.2502, 0.25], ["Ir", "4c", 0.25, 0.25, 0], ["O", "8f", 0.0962, 0.4065, 0.9656], ["O", "8f", 0.1874, 0.05, 0.6735]], "relaxed_in": "r²SCAN", "starting_structure": "a calculated one from the Open Quantum Materials Database"}, "values": {"log_moment_slope_with_log_volume": 0.48, "hydrostatic_bulk_modulus_GPa": 96.0}, "ground_state": {"method": "r²SCAN", "program": "dft", "energy_above_hull_meV_per_atom": 7, "magnetic_order": "antiferromagnetic"}, "notes_on_the_results": {"notes": ["With 2% less and more volume (steps of 0.02 in ln V), and the shape and atoms relaxed, in the same magnetic order, the pressure changes by +2.19 and −1.64 GPa, which is a bulk modulus of 96.0 GPa. Each 1% of volume changes a by 0.29%, b by 0.04% and c by 0.50%, and the angles too.", "The integral of the spin density's size, which is 0.21 μB per atom, changes by −1.06% when squeezed and by +0.86% when stretched, so d ln m/d ln V is 0.48.", "The remaining notes are on the crystal's structure and ground state.", "Spin–orbit coupling takes the ground state's density of states at the Fermi level from 0.28 to 0.41 per eV per atom."]}, "run_times": {"this_property": ["r²SCAN relaxation in a fixed cell, 7 runs (24 atoms, 320 k-points, spin-polarised): from 67 s (2 steps) to 3.2 min (6 steps) on 16 vCPUs (AMD EPYC), summing to 16 min."]}}